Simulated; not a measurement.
{"formula": "Mg2Al2Se5", "space_group": "P-3m1", "property": "band gap under pressure", "method": {"name": "r²SCAN+rVV10, from cells of slightly less and more volume with the shape and atoms relaxed, at 0 K", "program": "dft", "known_error": "In our tests of r²SCAN on nine mostly stiff crystals without moments, the gap's dE/d ln V was on average 1.0 eV from the measured one and its dE/dP 7 meV per GPa, though a soft crystal's error per GPa can be many times that."}, "notes": ["Its molecules, chains or layers are only weakly bound to one another, so the modulus, and any slope per GPa, is rough.", "The remaining notes are on the crystal's structure and ground state.", "The gap in r²SCAN+rVV10 is typically 20 to 30% too narrow, by our tests."], "caution": "Some of these results are doubtful; see the notes after them.", "structure": {"cell": {"a": 3.873, "c": 16.034}, "sites": [["Mg", "2d", "1/3", "2/3", 0.099], ["Al", "2d", "1/3", "2/3", 0.67], ["Se", "1a", 0, 0, 0], ["Se", "2d", "1/3", "2/3", 0.3956], ["Se", "2d", "1/3", "2/3", 0.8126]], "relaxed_in": "r²SCAN+rVV10", "starting_structure": "a calculated one from the Materials Project"}, "values": {"gap_slope_with_pressure_meV_per_GPa": null, "gap_slope_with_log_volume_eV": null, "least_direct_gap_slope_with_log_volume_eV": null, "hydrostatic_bulk_modulus_GPa": 37.5}, "ground_state": {"method": "r²SCAN+rVV10", "program": "dft", "energy_above_hull_meV_per_atom": 17, "band_gap_eV": 1.82, "magnetic_order": "none"}, "notes_on_the_results": {"notes": ["With 2% less and more volume (steps of 0.02 in ln V), and the shape and atoms relaxed, the pressure changes by +0.86 and −0.64 GPa, which is a bulk modulus of 37.5 GPa. Each 1% of volume changes a by 0.21% and c by 0.57%.", "The r²SCAN+rVV10 gap changes by +70 meV when squeezed and by −58 meV when stretched. Those make no single slope. The squeezed side alone gives a dE/d ln V of −3.50 eV and the stretched side −2.91, and neither counts as a result.", "The least direct gap changes by +70 meV when squeezed and by −58 meV when stretched. Those make no single slope. The squeezed side alone gives a dE/d ln V of −3.50 eV and the stretched side −2.91, and neither counts as a result."]}, "run_times": {"this_property": ["r²SCAN+rVV10 relaxation in a fixed cell, 7 runs (9 atoms, 225 k-points): from 9 s (4 steps) to 14 s (5 steps) on 16 vCPUs (AMD EPYC), summing to 71 s.", "r²SCAN+rVV10 single point with band energies, 3 runs (9 atoms, 72 k-points, bands at 33 k-points): 7 to 8 s each on 4 vCPUs (AMD EPYC), summing to 23 s.", "Together these used 20 vCPU-minutes."]}}